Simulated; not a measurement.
{"formula": "Hg2Cr2TaSe6", "space_group": "C2/m", "property": "magnetic ground state among collinear orders", "method": {"name": "r²SCAN+rVV10", "program": "dft", "known_error": "On metals of V to Ni other than oxides and halides in our tests, it told rightly whether a magnet has a net moment or is an antiferromagnet in 82 of 96, made strong magnets' net moments 14% too large on average, and gave moments to 13 of 22 that have no magnetic order. Its competing phases and elements may have used any of our builds. Put on one zero, their energies agreed within 0.13 meV per atom in nine of ten, but about one magnetic run in fifty ended in another state."}, "notes": ["The moments are spins alone, and a site's is that within a sphere whose radius is about 0.4 of its atom's shortest bond.", "A label such as Se1 counts that element's sites, in the structure's order.", "The values with spin–orbit coupling rest on a further run, with no atom moved and the spins started along c. All the others leave it out.", "The polarisation is averaged over about 0.1 eV.", "Moments that are too large can reverse the polarisation's sign, as they do in iron.", "In our tests, without rVV10, r²SCAN made most magnetic metals' net moments too large, a few by over half. A weak moment can be several times too large, and even a large one may not be real.", "Without a U, r²SCAN+rVV10 can turn an insulating sulfide or selenide with moments into a metal, as r²SCAN did GaV₄S₈ in our tests, though most such metals had no gap in HSE06 either."], "caution": "Some of these results are doubtful; see the notes after them.", "structure": {"cell": {"a": 6.17, "b": 10.665, "c": 8.343, "beta": 102.5}, "sites": [["Hg", "4g", 0, 0.1569, 0], ["Cr", "4h", 0, 0.3316, 0.5], ["Ta", "2c", 0, 0, 0.5], ["Se", "4i", 0.2859, 0, 0.3173], ["Se", "8j", 0.2237, 0.1693, 0.6838]], "relaxed_in": "r²SCAN+rVV10", "starting_structure": "a calculated one from the Alexandria database"}, "values": {"magnetic_order": "ferromagnetic", "kind_of_order_is_decided_in_this_method": true, "net_moment_μB_per_formula_unit": 5.34, "magnetisation_T": 0.23, "site_moments_μB": {"Hg": -0.05, "Cr": 2.81, "Ta": 0.05, "Se1": -0.08, "Se2": -0.1}, "spin_polarisation_at_fermi_level_percent": 60, "with_spin_orbit": {"sizes_of_spin_moments_μB": {"Cr": 2.81}, "net_spin_moment_μB_per_formula_unit": 5.35}, "without_it_on_the_same_k_points": {"sizes_of_spin_moments_μB": {"Cr": 2.81}, "net_spin_moment_μB_per_formula_unit": 5.37}, "list_of_orders": [{"order": "parallel spins", "energy_meV_per_magnetic_atom": 0}, {"order": "spins opposed in none of the Cr–Cr pairs at 3.54 Å, none at 3.59 Å, none at 7.07 Å and all at 8.36 Å", "energy_meV_per_magnetic_atom": 11.4}, {"order": "spins opposed in half of the Cr–Cr pairs at 3.54 Å, none at 3.59 Å, all at 7.07 Å and none at 8.36 Å", "energy_meV_per_magnetic_atom": 18.4}, {"order": "spins opposed in half of the Cr–Cr pairs at 3.54 Å, none at 3.59 Å, none at 7.07 Å and none at 8.36 Å", "energy_meV_per_magnetic_atom": 22}, {"order": "spins opposed in all of the Cr–Cr pairs at 3.54 Å, all at 3.59 Å, all at 7.07 Å and all at 8.36 Å", "energy_meV_per_magnetic_atom": 33}]}, "ground_state": {"method": "r²SCAN+rVV10", "program": "dft", "energy_above_hull_meV_per_atom": 100}, "notes_on_the_results": {"notes": ["By their coarse meshes of k-points, the list's energies can be several meV off.", "The crystal's strongest bonds, judged by their lengths, formed layers before its relaxation, and now form a three-dimensional network.", "This is the lowest state found from 19 collinear starts. The list's distances and energies, per Cr, are from rougher runs with fewer k-points, on the structure relaxed from parallel spins. With the two compared states relaxed and with the full k-points, the best other state lies 11.4 meV per Cr higher. The list leaves out further states, from +23 up."]}}